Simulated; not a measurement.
{"formula": "Mg(VO)2(PO4)2", "space_group": "C2/m", "property": "electric field gradients and quadrupole couplings", "method": {"name": "r²SCAN+U (U = 1 eV on V)", "program": "dft", "known_error": "In our tests on 74 crystals, none a known magnet or with a U, 83 quadrupole couplings lay typically 10% from the measured ones, but small ones can be far off, and in four salts with nearly degenerate d orbitals Fe's Mössbauer splittings were mostly 1.6 to 3 times too large."}, "notes": ["The gradients are for atoms at rest. Vzz is the tensor's principal value of largest size. A coupling is the size of eQVzz/h, for the isotope's tabulated quadrupole moment Q (Stone, IAEA, INDC(NDS)-0833, 2021). A site's number counts its element's sites in the structure's order.", "The gradients are those of the magnetic state, whose order, uneven filling of the orbitals or slight distortion can give a site a gradient or an asymmetry that the structure's symmetry forbids. Where it makes a site's atoms differ, the largest is given. An NQR line leaves out the hyperfine field of that order, which would split it.", "The remaining notes are on the crystal's structure and ground state.", "r²SCAN+U can choose the wrong magnetic order, or give one to a crystal that really has none.", "A U can give moments to a compound with one d electron that really has none, as it does the metal SrVO₃, and VO₂, whose ions really pair."], "caution": "The crystal's structure or ground state is in some doubt; see the notes after the results.", "values": {"sites": {"Mg": {"Vzz_1e21_V_per_m2": -0.96, "asymmetry": 0.29, "isotope": "25Mg", "quadrupole_coupling_size_MHz": 4.62, "highest_NQR_line_MHz": 1.36}, "V": {"Vzz_1e21_V_per_m2": 11.1, "asymmetry": 0.06, "Vzz_axis": "towards a neighbouring O", "isotope": "51V", "quadrupole_coupling_size_MHz": 13.9, "highest_NQR_line_MHz": 2.98}, "P": {"Vzz_1e21_V_per_m2": 1.93, "asymmetry": 0.3}, "O1": {"Vzz_1e21_V_per_m2": 0.52, "asymmetry": 0.13, "isotope": "17O", "quadrupole_coupling_size_MHz": 0.32, "highest_NQR_line_MHz": 0.096}, "O2": {"Vzz_1e21_V_per_m2": 9.47, "asymmetry": 0.63, "isotope": "17O", "quadrupole_coupling_size_MHz": 5.86, "highest_NQR_line_MHz": 1.65}, "O3": {"Vzz_1e21_V_per_m2": 9.87, "asymmetry": 0.46, "isotope": "17O", "quadrupole_coupling_size_MHz": 6.11, "highest_NQR_line_MHz": 1.77}}}, "structure": {"cell": {"a": 8.989, "b": 8.792, "c": 4.648, "beta": 94.94}, "sites": [["Mg", "2a", 0, 0, 0], ["V", "4i", 0.2472, 0, 0.5855], ["P", "4h", 0, 0.2523, 0.5], ["O", "4i", 0.2053, 0, 0.2416], ["O", "8j", 0.0926, 0.147, 0.7179], ["O", "8j", 0.1038, 0.3459, 0.3293]], "relaxed_in": "r²SCAN+U (U = 1 eV on V)", "starting_structure": "a calculated one from the Materials Project"}, "ground_state": {"method": "r²SCAN+U", "program": "dft", "energy_above_hull_meV_per_atom": 33, "magnetic_order": "antiferromagnetic"}, "notes_on_the_results": {"notes": ["By Löwdin's projections, V's d orbitals hold 3.18 electrons, and dxy + dx²−y² − (dxz + dyz)/2 − dz² is +0.41, with z along the axis of Vzz. These counts move charge from anions to cations, so they compare only between sites with like neighbours, and to about 0.03 electron. A positive imbalance makes Vzz more positive, but uneven p orbitals, which aren't counted, often outweigh it.", "The remaining notes are on the crystal's structure and ground state.", "The crystal lies 33 meV per atom above another structure of this formula, one built by analogy with a form of NiV₂P₂O₁₀, in space group P2_1/c.", "The electrons with a U may settle in several states, and this is the lowest that a search found in this cell."]}, "run_times": {"this_property": ["r²SCAN+U single point with electric field gradients (30 atoms, 108 k-points, spin-polarised): 20 s on 16 vCPUs (AMD EPYC).", "r²SCAN+U single point (30 atoms, 108 k-points, spin-polarised): 28 s on 16 vCPUs (AMD EPYC).", "Together these used 13 vCPU-minutes."]}}